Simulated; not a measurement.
{"formula": "Cs2LiAl3F12", "space_group": "R-3m", "property": "electronic permittivity and Born charges", "method": {"name": "HSE06 perturbation theory, with the ions held, on the structure from r²SCAN", "program": "dft", "known_error": "In our tests of HSE06 on 19 crystals without moments, the electronic permittivity was typically 2% from the measured one, and at worst 35% too low."}, "notes": ["The indices and the reflectance, at normal incidence, hold well below the gap and above the vibrations, and the polarisability is by Clausius and Mossotti's relation. A single permittivity is a mean over directions, and the single index and the reflectance follow from the mean electronic permittivity. The principal indices are listed lowest first, and the birefringence is their spread.", "Tensors have x along a and y in the plane of a and b, and a Born tensor is that of the atom at its site's listed position, with a row for each direction of the field. An element's sites are numbered in the structure's order.", "The structure's stability wasn't tested in HSE06.", "The remaining notes are on the crystal's structure and ground state.", "The gap of a halide in r²SCAN is typically 25 to 35% too narrow, by our tests."], "values": {"electronic_permittivity": 2.04, "refractive_index": 1.43, "principal_refractive_indices": [1.426, 1.43, 1.43], "birefringence": 0.004, "reflectance_below_the_gap": 0.031, "electronic_polarisability_Å3_per_formula_unit": 15.1, "electronic_permittivity_tensor": [[2.05, 0, 0], [0, 2.05, 0], [0, 0, 2.03]], "born_charges_e": [{"site": "Cs", "mean": 1.33, "tensor": [[1.33, 0, 0], [0, 1.33, 0], [0, 0, 1.32]]}, {"site": "Li", "mean": 1.13, "tensor": [[1.12, 0, 0], [0, 1.12, 0], [0, 0, 1.16]]}, {"site": "Al", "mean": 2.92, "tensor": [[2.94, 0, 0], [0, 3.01, 0.14], [0, 0.01, 2.8]]}, {"site": "F1", "mean": -1.06, "tensor": [[-1.03, -0.28, -0.04], [-0.28, -1.35, 0.02], [-0.05, 0.03, -0.8]]}, {"site": "F2", "mean": -1.03, "tensor": [[-0.95, 0.05, 0], [0.05, -0.9, 0], [0.02, -0.01, -1.23]]}]}, "structure": {"cell": {"a": 6.974, "c": 17.488}, "sites": [["Cs", "6c", 0, 0, 0.373], ["Li", "3a", 0, 0, 0], ["Al", "9d", 0.5, 0, 0.5], ["F", "18h", 0.1255, 0.8745, 0.1821], ["F", "18h", 0.1385, 0.8615, 0.9317]], "relaxed_in": "r²SCAN", "starting_structure": "a measured one from the Crystallography Open Database"}, "ground_state": {"method": "r²SCAN", "program": "dft", "energy_above_hull_meV_per_atom": 0, "magnetic_order": "none"}, "run_times": {"this_property": ["HSE06 single point (18 atoms, 16 k-points): 10 s on 16 vCPUs (AMD EPYC).", "HSE06 DFPT permittivity and Born charges with their ground state (18 atoms, 16 k-points, further k-points of its own for the field's response): 45 s on 16 vCPUs (AMD EPYC).", "Together these used 15 vCPU-minutes."]}}